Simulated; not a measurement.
{"material": "5 layers of GaSe, stacked as AbbA BccB CaaC AbbA BccB", "series": ["5 layers of GaSe: the stacking changes", "GaSe in rhombohedral (ABC) stacking: the number of layers changes"], "method": "Plane-wave PAW DFT in VASP, with static nuclei and a dipole correction, for a free-standing stack. It's relaxed in r²SCAN+rVV10 at 480 eV and 12×12 k-points, and again in each of rev-vdW-DF2, optB86b-vdW and LDA, on that method's own lattice. The lattice is the lone layer's. HSE06-D3(BJ) gives single points on the r²SCAN+rVV10 structures, at 350 eV and 6×6 k-points. Levels are generalised Kohn–Sham ones, on the mesh and the lines of symmetry, or for HSE06 on its mesh and at the main method's edges and valleys. Spin–orbit coupling is left out unless it's named, and starts with spin were tried in r²SCAN+rVV10. Each layer's type of structure is assumed, and it may never have been made in that form. The stacking is chosen, and keeps its threefold symmetry. It needn't be the lowest. The FFT grids are set by hand, so that compared runs share them, and VASP warns wherever one is under its accurate size.", "definitions": "A stacking's letters are its planes' sites from the bottom, with capitals for the anions and a space between layers. Two layers are parallel if the sites run the same way from the first plane of each to its second. The binding energy is against the layers alone on the same lattice, per area of one interface, and a spacing is between the facing planes of atoms. The potential's step is the electrostatic potential in the vacuum above less that below, and so is positive where the dipole points up. An electron's vacuum level is that much higher below than above. The polarisation is the dipole per area, which is ε₀ times the step. The moved electrons are those that cross the middle of a gap as the layers are put together.", "known_errors": ["Against measurements, r²SCAN+rVV10's mean absolute error, as a share of their mean, is 16% for the steps of BN's and four dichalcogenides' parallel stacks of 2 to 6 layers (chiefly Wang et al., arXiv:2108.07659, and Cao et al., arXiv:2407.20303; 14 values, mostly too low; 18% in changes between like cases, with 13 of 16 the right way; mark met); 0.3% for hexagonal layers' lattice constants, against their bulk crystals' (11 values, mostly too high; 2.2% in changes between like cases, with 53 of 53 the right way; mark met); 1.6% for the distances between layers' middles, against their bulk crystals' (13 values, mostly too high; 3.4% in changes between like cases, with 67 of 67 the right way; mark met). The marks are our own, and were set beforehand.", "r²SCAN+rVV10's steps are 10% off measured ones in bilayers and 20% in thicker stacks, for BN and dichalcogenides. It puts MoS₂'s above those of WS₂, MoSe₂ and WSe₂, where the one study of all four puts it lowest.", "The LDA has no long-range dispersion. Its binding energies in an early sample of bilayers differ from r²SCAN+rVV10's by 34% (144 cases, mostly below, and 50% at worst).", "Band edges and gaps weren't checked against measurements. These methods' gaps, HSE06's included, are usually under a free layer's quasiparticle gap."], "layers": [{"layer": "GaSe", "structure": "of GaSe's type", "r²SCAN+rVV10": {"own_lattice_constant_A": 3.751, "strain_percent": 0.0, "size_of_its_own_step_V": 0.0}}], "each_layer_against_the_one_below": ["parallel", "parallel", "parallel", "parallel"], "lattice_constant_A": {"r²SCAN+rVV10": 3.751, "rev-vdW-DF2": 3.783, "optB86b-vdW": 3.773, "LDA": 3.706}, "binding_energy_meV_per_A2": {"r²SCAN+rVV10": 15.05, "LDA": 8.88}, "spacings_from_the_bottom_A": {"r²SCAN+rVV10": [3.303, 3.295, 3.295, 3.303], "rev-vdW-DF2": [3.219, 3.214, 3.213, 3.219], "optB86b-vdW": [3.213, 3.206, 3.205, 3.213], "LDA": [3.096, 3.095, 3.096, 3.096]}, "potential's_step_mV": {"r²SCAN+rVV10": -70.7, "rev-vdW-DF2": -93.8, "optB86b-vdW": -93.9, "LDA": -119.5, "HSE06-D3(BJ)": -62.1}, "methods_agree_on_its_sign": "yes", "polarisation_pC_per_m": {"r²SCAN+rVV10": -0.626, "rev-vdW-DF2": -0.831, "optB86b-vdW": -0.831, "LDA": -1.058, "HSE06-D3(BJ)": -0.55}, "rise_of_the_mean_potential_at_the_atoms_from_each_layer_to_the_next_mV": {"r²SCAN+rVV10": [-10.2, -17.2, -18.4, -25.7], "rev-vdW-DF2": [-12.0, -22.0, -24.7, -36.0], "rev-vdW-DF2 with spin–orbit coupling": [-11.9, -21.9, -24.7, -36.1], "optB86b-vdW": [-12.5, -22.4, -24.5, -35.0], "LDA": [-20.3, -28.8, -30.6, -41.5], "HSE06": [-6.8, -15.1, -16.3, -24.3]}, "electrons_moved_up_across_each_gap_1e12_per_cm2": {"r²SCAN+rVV10": [0.62, 0.71, 0.68, 0.73]}, "gap_eV": {"r²SCAN+rVV10": 1.63, "rev-vdW-DF2": 0.948, "rev-vdW-DF2 with spin–orbit coupling": 0.926, "optB86b-vdW": 1.031, "LDA": 1.102, "HSE06": 2.042}, "valence_and_conduction_edges_against_the_vacuum_above_eV": {"r²SCAN+rVV10": [-5.469, -3.839], "rev-vdW-DF2": [-5.422, -4.474], "rev-vdW-DF2 with spin–orbit coupling": [-5.396, -4.47], "optB86b-vdW": [-5.386, -4.355], "LDA": [-5.321, -4.219], "HSE06": [-5.698, -3.656]}, "their_places": {"r²SCAN+rVV10": ["0.04 of the way from Γ to K, with 7%, 22%, 33%, 27% and 10% on the layers from the bottom", "Γ, with 17%, 27%, 27%, 19% and 9% on the layers from the bottom"], "rev-vdW-DF2 with spin–orbit coupling": ["0.07 of the way from Γ to K, with 8%, 21%, 31%, 27% and 12% on the layers from the bottom", "Γ, with 19%, 25%, 25%, 19% and 12% on the layers from the bottom"], "HSE06": ["Γ, with 7%, 23%, 33%, 27% and 10% on the layers from the bottom", "Γ, with 17%, 27%, 27%, 20% and 10% on the layers from the bottom"]}, "r²SCAN+rVV10_structure": {"cell_A": [[3.2484, -1.8754, 0.0], [3.2484, 1.8754, 0.0], [0.0, 0.0, 51.0]], "fractional_positions": {"Se": "0.0000 0.0000 0.1374; 0.0000 0.0000 0.2307; 0.3333 0.3333 0.2955; 0.3333 0.3333 0.3888; 0.6667 0.6667 0.4534; 0.6667 0.6667 0.5466; 0.0000 0.0000 0.6112; 0.0000 0.0000 0.7045; 0.3333 0.3333 0.7693; 0.3333 0.3333 0.8626", "Ga": "0.3333 0.3333 0.1602; 0.3333 0.3333 0.2079; 0.6667 0.6667 0.3183; 0.6667 0.6667 0.3660; 0.0000 0.0000 0.4762; 0.0000 0.0000 0.5238; 0.3333 0.3333 0.6340; 0.3333 0.3333 0.6817; 0.6667 0.6667 0.7921; 0.6667 0.6667 0.8398"}}, "run_times": ["r²SCAN+rVV10 relaxation in VASP, 2 runs (4 atoms): 342 to 407 s each on 8 vCPUs (AMD EPYC).", "r²SCAN+rVV10 relaxation in VASP (20 atoms): 2,291 s on 32 vCPUs (AMD EPYC).", "r²SCAN+rVV10 relaxation in VASP (4 atoms): 219 s on 16 vCPUs (AMD EPYC).", "r²SCAN+rVV10 single point and bands in VASP (20 atoms): 1,309 s on 32 vCPUs (Intel Xeon).", "rev-vdW-DF2 relaxation in VASP, 2 runs (4 atoms): 129 to 240 s each on 8 vCPUs (AMD EPYC, Intel Xeon).", "rev-vdW-DF2 relaxation in VASP (20 atoms): 1,663 s on 16 vCPUs (AMD EPYC).", "rev-vdW-DF2 single point and bands in VASP (20 atoms): 502 s on 32 vCPUs (AMD EPYC).", "rev-vdW-DF2 single point and bands with spin–orbit coupling in VASP (20 atoms): 3,015 s on 32 vCPUs (AMD EPYC).", "optB86b-vdW relaxation in VASP, 2 runs (4 atoms): 190 to 213 s each on 8 vCPUs (AMD EPYC, Intel Xeon).", "optB86b-vdW relaxation in VASP (20 atoms): 1,701 s on 16 vCPUs (AMD EPYC).", "optB86b-vdW single point and bands in VASP (20 atoms): 443 s on 32 vCPUs (AMD EPYC).", "LDA relaxation in VASP, 2 runs (4 atoms): 106 to 153 s each on 8 vCPUs (AMD EPYC, Intel Xeon).", "LDA relaxation in VASP (20 atoms): 926 s on 16 vCPUs (AMD EPYC).", "LDA single point and bands in VASP (20 atoms): 642 s on 32 vCPUs (AMD EPYC).", "r²SCAN+rVV10 single points with spin in VASP (20 atoms): 2,479 s on 32 vCPUs (AMD EPYC).", "r²SCAN+rVV10 single points of the layers, together and alone, in VASP (20 atoms): 1,170 s on 32 vCPUs (AMD EPYC).", "HSE06-D3(BJ) single point in VASP (20 atoms): 4,077 s on 32 vCPUs (AMD EPYC)."]}